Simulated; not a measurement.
{"formula": "Ba2PrSbO6", "space_group": "Fm-3m", "property": "effective masses", "method": {"name": "r²SCAN without spin–orbit coupling or phonons, as the bare bands' conductivity masses, averaged over each edge's carriers at 300 K", "program": "Our DFT code and BoltzTraP2 26.3.1", "known_error": "We have no test with 4f electrons in the core, and in our tests against HSE06 with spin–orbit coupling, r²SCAN's mean masses were 8% off for the electrons of 12 semiconductors and 13% off for the holes of nine, which were mostly too light."}, "notes": ["The distance to the next band is the least at one k-point, among the states within 0.1 eV of the edge.", "Real 4f levels, which are left out, can lie within the gap, and then take the place of a band edge.", "The remaining notes are on the crystal's structure and ground state.", "A real form can lie above another if it is made at high pressure or temperature. DFT can also misrank two forms, as r²SCAN puts rutile above anatase, and hcp Co above bcc.", "Pr is calculated as trivalent, with its 4f electrons held in the core, so their moment and levels are left out. Its PAW file is pslibrary's, regenerated with an added f projector that was set by agreement with VASP.", "Pr's filled 4f level can really lie above the anions' bands, and narrow the gap greatly.", "The gap in r²SCAN is usually too narrow, unless a real 4f level lies inside it.", "The ground state's values with spin–orbit coupling are our DFT code's without it, plus the changes that VASP finds in r²SCAN, since our DFT code can't add it with our PAW files that hold 4f electrons in the core."], "caution": "The crystal's structure or ground state is in some doubt; see the notes after the results.", "structure": {"cell": {"a": 8.639}, "sites": [["Ba", "8c", 0.25, 0.25, 0.25], ["Pr", "4a", 0, 0, 0], ["Sb", "4b", 0.5, 0.5, 0.5], ["O", "24e", 0.2699, 0, 0]], "relaxed_in": "r²SCAN", "starting_structure": "a calculated one from the Materials Project"}, "values": {"electron_mass_mₑ": 0.4, "electron_density_of_states_mass_mₑ": 0.39, "effective_density_of_conduction_states_at_300_K_per_cm3": 6.1e+18, "conduction_bottom_at": "Γ", "distance_to_the_next_conduction_band_eV": 0.14, "hole_mass_mₑ": 2.5, "hole_density_of_states_mass_mₑ": 8.1, "effective_density_of_valence_states_at_300_K_per_cm3": 5.8e+20, "valence_top_at": "Γ", "distance_to_the_next_valence_band_eV": 0.0}, "ground_state": {"method": "r²SCAN", "program": "our DFT code", "energy_above_hull_meV_per_atom": 8, "magnetic_order_without_4f_moments": "none"}, "notes_on_the_results": {"notes": ["Three bands meet at the valence top.", "The remaining notes are on the crystal's structure and ground state.", "The crystal lies 8 meV per atom above another structure of this formula, one from the Materials Project in space group R-3."]}, "run_times": {"this_property": ["Our DFT code, r²SCAN single point with band energies, 3 runs (10 atoms, 4×4×4 k-mesh): from 7 s (bands at 10 k-points) to 15 s (bands at 108 k-points) on 4 vCPUs (AMD EPYC), summing to 31 s.", "Our DFT code, r²SCAN single point with band energies, 3 runs (10 atoms, 4×4×4 k-mesh): from 8 s (bands at 155 k-points) to 12 s (bands at 320 k-points) on 16 vCPUs (AMD EPYC), summing to 29 s.", "BoltzTraP2, band interpolation and Boltzmann transport (10 atoms, 6 bands, 269 irreducible k-points): 12 s on 4 vCPUs (Intel Xeon).", "Together these used 11 vCPU-minutes."]}}